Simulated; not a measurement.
{"formula": "Hf5MnFe4", "space_group": "P4/mmm", "property": "relaxed structure and formation energy", "method": {"name": "r²SCAN", "program": "our DFT code", "known_error": "On magnetic metals in our tests, it missed measured formation enthalpies by 0.08 eV per atom and volumes by 2% on average. Its competing phases and elements may have used any of our builds. Put on one zero, their energies agreed within 0.13 meV per atom in nine of ten, but about one magnetic run in fifty ended in another state."}, "notes": ["A learned potential took the relaxation's first steps, and DFT finished it. No distortion of lower symmetry was looked for, except any that an order of spins or orbitals brings, so the crystal may be unstable against one.", "The values with spin–orbit coupling rest on a further run, with no atom moved and the spins started along c. All the others leave it out. In our tests on six compounds, our DFT code and VASP differed by 0.01 eV per atom on average in the coupling's effect on the formation energy.", "The hull is built from a list of measured and predicted phases of these elements, in the same method. Most of those were relaxed by a learned potential and then loosely by DFT, which in a few left the potential's cell as it was.", "In our tests the cohesive energies of 22 transition metals missed by 0.4 eV per atom on average, and a compound carries its elements' errors in proportion.", "The states at the Fermi level are averaged over about 0.1 eV.", "A label such as Hf1 counts that element's sites, in the structure's order.", "Our list of phases has no other structure of this formula, so none was compared.", "r²SCAN puts the magnetic metals Cr, Fe and Co too low in energy beside many of their compounds, so one that has been made can seem unstable, most of all where that element is among its competing phases. In our tests, the formation energies of CoSb, Co₂P, Zr₂Co, HfCo₂, FeGe, FeSi and Cr₃Si lay about 0.1 to 0.2 eV per atom above measured ones, but those of Pt's alloys with Cr or Fe (CrPt₃, FePt, FePt₃ and Fe₃Pt) lay about as far below.", "r²SCAN can give a metal moments that are too large, or that the real one lacks, and can choose the wrong order."], "structure": {"cell": {"a": 3.163, "c": 15.789}, "sites": [["Hf", "1a", 0, 0, 0], ["Hf", "2g", 0, 0, 0.1962], ["Hf", "2g", 0, 0, 0.3921], ["Mn", "1d", 0.5, 0.5, 0.5], ["Fe", "2h", 0.5, 0.5, 0.0987], ["Fe", "2h", 0.5, 0.5, 0.2962]], "relaxed_in": "r²SCAN", "before_relaxation": {"source": "a calculated one from the Alexandria database", "space_group": "P4/mmm", "cell": {"a": 3.134, "c": 15.716}, "sites": [["Hf", "1a", 0, 0, 0], ["Hf", "2g", 0, 0, 0.2002], ["Hf", "2g", 0, 0, 0.4006], ["Mn", "1d", 0.5, 0.5, 0.5], ["Fe", "2h", 0.5, 0.5, 0.0991], ["Fe", "2h", 0.5, 0.5, 0.297]]}}, "values": {"formation_energy_eV_per_atom": -0.106, "energy_above_hull_meV_per_atom": 77, "cohesive_energy_eV_per_atom": 5.48, "band_gap_eV": 0.0, "states_at_fermi_level_per_eV_per_atom": 0.55, "unenhanced_sommerfeld_coefficient_mJ_per_K2_per_mol_of_atoms": 1.29, "density_g_per_cm3": 12.31, "volume_Å3_per_atom": 15.79, "magnetic_order": "antiferromagnetic", "kind_of_order_is_decided_in_this_method": true, "net_moment_μB_per_formula_unit": 0.0, "formation_energy_with_spin_orbit_eV_per_atom": -0.119, "band_gap_with_spin_orbit_eV": 0.0, "states_at_fermi_level_with_spin_orbit_per_eV_per_atom": 0.54, "dimensions_of_bonding": 3, "is_polar": false, "nearest_neighbours_Å": {"Hf–Fe": 2.7, "Hf–Mn": 2.81}, "neighbours": {"Hf1": "8 Fe at 2.73 Å and 6 Hf (2 at 3.10 and 4 at 3.16 Å)", "Hf2": "8 Fe (4 at 2.71 and 4 at 2.74 Å) and 6 Hf (1 at 3.09, 1 at 3.10 and 4 at 3.16 Å)", "Hf3": "4 Fe at 2.70 Å, 4 Mn at 2.81 Å and 6 Hf (1 at 3.09, 4 at 3.16 and 1 at 3.41 Å)", "Mn": "8 Hf at 2.81 Å, 4 Mn at 3.16 Å and 2 Fe at 3.22 Å", "Fe1": "8 Hf (4 at 2.71 and 4 at 2.73 Å) and 6 Fe (2 at 3.12 and 4 at 3.16 Å)", "Fe2": "8 Hf (4 at 2.70 and 4 at 2.74 Å), 5 Fe (1 at 3.12 and 4 at 3.16 Å) and 1 Mn at 3.22 Å"}, "lowest_mixture_of_other_formulas": [{"formula": "HfFe2", "space_group": "Fd-3m", "share_of_atoms": 0.6, "formation_energy_eV_per_atom": -0.256, "structure_is_from": "the Materials Project"}, {"formula": "Hf", "share_of_atoms": 0.25}, {"formula": "HfMn2", "space_group": "P6_3/mmc", "share_of_atoms": 0.15, "formation_energy_eV_per_atom": -0.192, "structure_is_from": "the Materials Project"}], "energy_above_that_mixture_meV_per_atom": 77}, "notes_on_the_results": {"notes": ["The formation energy is relative to hcp Hf, antiferromagnetic δ-Mn (lower in r²SCAN than its usual form) and ferromagnetic bcc Fe.", "The relaxed crystal is itself among the listed phases, one from Alexandria."]}, "run_times": {"relaxation_and_ground_state": ["The learned potential PET-OMat, first guess at the structure, which DFT may not use (10 atoms): 7 s on 4 vCPUs (Intel Xeon).", "Our DFT code, r²SCAN single point, 19 runs (10 atoms): from 13 s (324 k-points, light settings) to 1.7 min (512 k-points, spin-polarised) on 4 vCPUs, summing to 15 min.", "Our DFT code, r²SCAN single point, 12 runs (spin-polarised): from 25 s (20 atoms, 144 k-points, light settings) to 1.9 min (20 atoms, 288 k-points) on 16 vCPUs (AMD EPYC), summing to 11 min.", "Our DFT code, r²SCAN relaxation, 8 runs: from 13 s (10 atoms, 288 k-points, 5 steps) to 2.1 min (20 atoms, 288 k-points, spin-polarised, 6 steps) on 16 vCPUs (AMD EPYC), summing to 6.8 min.", "Our DFT code, r²SCAN single point, 6 runs (spin-polarised, light settings): from 73 s (20 atoms, 196 k-points) to 4.4 min (10 atoms, 400 k-points) on 16 vCPUs (AMD EPYC), summing to 14 min.", "Our DFT code, r²SCAN single point (20 atoms, 200 k-points, spin-polarised, light settings): 10 min on 32 vCPUs (AMD EPYC).", "Our DFT code, r²SCAN single point, 2 runs (10 atoms, spin-polarised, light settings): 87 s (288 k-points) and 5.8 min (392 k-points) on 4 vCPUs (AMD EPYC).", "Our DFT code, r²SCAN single point, with its SCF unconverged, 2 runs (10 atoms, spin-polarised, light settings): 7.0 min (324 k-points) and 9.3 min (400 k-points) on 4 vCPUs.", "Our DFT code, r²SCAN single point with band energies (20 atoms, 288 k-points, bands at 120 k-points, spin-polarised): 98 s on 16 vCPUs (AMD EPYC).", "Our DFT code, r²SCAN single point with density of states (20 atoms, 81 k-points, 648-point k-mesh for the density of states, spin-polarised): 47 s on 16 vCPUs (AMD EPYC).", "Our DFT code, r²SCAN+SOC single point with density of states (20 atoms, 81 k-points, 648-point k-mesh for the density of states): 2.8 min on 16 vCPUs (AMD EPYC).", "Together these used 18 vCPU-hours."]}}